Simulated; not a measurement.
{"formula": "SrSiN2", "space_group": "P2_1/c", "property": "lattice thermal conductivity", "of": {"temperature_K": 600}, "method": {"name": "the phonons' Boltzmann equation with three-phonon, four-phonon and isotope scattering, and wave-like tunnelling between branches, on forces from r²SCAN", "program": "The DFT code, phono3py 4.13 and FourPhonon 1.3, with our own scripts for the force constants", "known_error": "In our test of r²SCAN near 300 K on 44 crystals that are bonded in three dimensions, it lay typically 13% above single crystals' measured values and 50% above polycrystals', and one in ten was off by a factor of 2."}, "notes": ["The conductivity is a mean over directions, for the perfect lattice as it is at 0 K, whether or not that survives to this temperature.", "The force constants were fitted to the forces in 86 randomly displaced supercells, with Born charges found by perturbation theory with r²SCAN.", "The strongest bonds set the cubic forces' share, which says little of a loosely held atom.", "The carriers' medians are weighted by the heat that each mode carries, and that of the free path needn't be the product of the other two. These medians follow whichever modes still carry the heat, so more scattering can raise them.", "The carriers' speed along a direction is only its part that way, and the figures that name no direction are of the mean.", "Branches are counted from the lowest at each wavevector.", "The phonons' mesh has 441 wavevectors, and a listed mode's share of the heat is that of all its equivalent wavevectors together. The modes nearest Γ also stand for the longer waves that the mesh misses, so their shares, and those of the lowest frequencies, depend on the mesh. The four-phonon rates are sampled at random, so the lifetime and share of a mode that is scattered mostly that way can be far off.", "Tunnelling between branches is in the conductivity, and is left out of the shares of the heat and of the medians.", "The grains' walls are taken to scatter every phonon. The values by axis within one grain have the bulk crystal's tunnelling.", "An element's sites are numbered in the order in which the structure lists them.", "Wavevectors q are in the reciprocal axes of the conventional cell.", "The remaining notes are on the crystal's structure and ground state.", "The gap in r²SCAN is typically 20 to 30% too narrow, by our tests."], "structure": {"cell": {"a": 5.995, "b": 7.273, "c": 5.509, "beta": 113.49}, "sites": [["Sr", "4e", 0.1617, 0.0707, 0.3241], ["Si", "4e", 0.3926, 0.6413, 0.4343], ["N", "4e", 0.2819, 0.7274, 0.1188], ["N", "4e", 0.2932, 0.0899, 0.9162]], "relaxed_in": "r²SCAN", "starting_structure": "a measured one from the Crystallography Open Database"}, "values": {"conductivity_W_per_m_K": 2.6, "conductivity_by_axis_W_per_m_K": {"a": 2.0, "b": 2.7, "c": 3.3}, "principal_conductivities_W_per_m_K": [1.6, 2.7, 3.3], "isotopically_pure_conductivity_W_per_m_K": 2.6, "conductivity_in_100_nm_grains_W_per_m_K": 2.4, "conductivity_by_axis_within_one_100_nm_grain_W_per_m_K": {"a": 1.8, "b": 2.6, "c": 3.1}, "frequency_below_which_heat_is_carried_in_100_nm_grains_cm-1": {"50%": 151, "90%": 719}, "percent_of_heat_by_the_lowest_three_branches_in_100_nm_grains": 36, "lattice_thermal_diffusivity_mm2_per_s": 0.96, "isochoric_heat_capacity_MJ_per_m3_K": 2.66, "heat_carriers": {"median_free_path_nm": 1.8, "median_speed_km_per_s": 2.8, "median_lifetime_ps": 0.96, "percent_of_heat_capacity_that_carries_half_the_heat": 7.4}, "heat_carriers_along_the_best_direction": {"median_speed_km_per_s": 2.5, "median_lifetime_ps": 0.52, "percent_of_heat_capacity_that_carries_half_the_heat": 5.3}, "heat_carriers_along_the_worst_direction": {"median_speed_km_per_s": 2.0, "median_lifetime_ps": 2.5, "percent_of_heat_capacity_that_carries_half_the_heat": 0.36}, "frequency_below_which_heat_is_carried_cm-1": {"50%": 126, "90%": 663}, "percent_of_heat_by_frequency_cm-1": {"0 to 100": 44, "100 to 200": 14, "200 to 300": 7, "300 to 400": 10, "400 to 500": 6, "500 to 600": 5, "600 to 700": 4, "700 to 800": 3, "800 to 900": 3, "over 900": 4}, "percent_of_heat_by_branch": {"1": 13, "2": 17, "3": 12, "4": 2, "5": 2, "6": 2, "7 to 48": 52}, "modes_that_carry_the_most_heat": [{"branch": 2, "at": "q = (0, 0, 1/9)", "equivalent_wavevectors": 2, "frequency_cm-1": 24, "speed_km_per_s": 4.7, "lifetime_ps": 13, "percent_of_heat": 2.1}, {"branch": 3, "at": "q = (1/7, 0, 0)", "equivalent_wavevectors": 2, "frequency_cm-1": 53, "speed_km_per_s": 6.0, "lifetime_ps": 6.4, "percent_of_heat": 2.0}, {"branch": 2, "at": "q = (0, 1/7, 0)", "equivalent_wavevectors": 2, "frequency_cm-1": 20, "speed_km_per_s": 3.1, "lifetime_ps": 30, "percent_of_heat": 2.0}, {"branch": 2, "at": "q = (1/7, 0, −1/9)", "equivalent_wavevectors": 2, "frequency_cm-1": 33, "speed_km_per_s": 4.6, "lifetime_ps": 9.2, "percent_of_heat": 1.8}, {"branch": 3, "at": "q = (1/7, 0, −1/9)", "equivalent_wavevectors": 2, "frequency_cm-1": 58, "speed_km_per_s": 6.7, "lifetime_ps": 4.4, "percent_of_heat": 1.7}, {"branch": 3, "at": "q = (1/7, 1/7, −1/9)", "equivalent_wavevectors": 4, "frequency_cm-1": 67, "speed_km_per_s": 5.7, "lifetime_ps": 3.2, "percent_of_heat": 1.5}, {"branch": 1, "at": "q = (0, 1/7, 1/9)", "equivalent_wavevectors": 4, "frequency_cm-1": 29, "speed_km_per_s": 3.3, "lifetime_ps": 8.7, "percent_of_heat": 1.2}, {"branch": 3, "at": "q = (0, 0, 1/9)", "equivalent_wavevectors": 2, "frequency_cm-1": 50, "speed_km_per_s": 6.2, "lifetime_ps": 4.1, "percent_of_heat": 1.2}], "heat_capacity_weighted_anharmonic_linewidth_percent_of_frequency": 4.0, "cubic_forces_at_classical_thermal_displacements_percent_of_harmonic": 18, "four_phonon_percent_of_heat_carrying_phonons_scattering": 19, "tunnelling_percent_of_conductivity": 23}, "ground_state": {"method": "r²SCAN", "program": "dft", "energy_above_hull_meV_per_atom": 0, "magnetic_order": "none"}, "notes_on_the_results": {"notes": ["The direction of the lowest principal value lies 3° from the normal to b and c.", "The conductivity would be 20% higher without four-phonon scattering, and 1% lower in the relaxation-time approximation.", "Our own correction for the longest sound waves, which phono3py's mesh samples poorly, gives 7% of the conductivity.", "Tunnelling isn't calculated again for the mean values without four-phonon scattering, with one isotope of each element and in grains, but is held at 0.60 W/(m K).", "By the fitted force constants, the lowest optical mode at Γ is 92 cm⁻¹, with 90% of its kinetic energy on Sr; and the lowest mode of the waves that double the cell, at q = (1/2, 0, 0), is 48 cm⁻¹, moving the atoms mostly along b, with 58% of its kinetic energy on Sr, 21% on Si and 20% on N (11% on N1).", "A separate calculation of its harmonic spectrum, by frozen waves, found no imaginary mode at its own wavevectors."]}, "run_times": {"this_property": ["Drawing of randomly displaced supercells: 2 s on 4 vCPUs (Intel Xeon).", "r²SCAN single point, 58 runs: from 9 s (80 atoms, 4 k-points) to 28 s (80 atoms, 2×2×2 k-mesh) on 16 vCPUs (AMD EPYC), summing to 12 min.", "r²SCAN single point, 32 runs: from 12 s (48 atoms, 4 k-points) to 24 s (64 atoms, 4 k-points) on 4 vCPUs (AMD EPYC), summing to 9.8 min.", "r²SCAN DFPT permittivity and Born charges with their ground state (16 atoms, 48 k-points, further k-points of its own for the field's response): 12 s on 16 vCPUs (AMD EPYC).", "phono3py and FourPhonon, phonon Boltzmann transport with three-phonon scattering and randomly sampled four-phonon processes, after a fit of force constants to given forces (16 atoms, 441 three-phonon q-points): 4.4 min on 16 vCPUs (Intel Xeon).", "Together these used 5.1 vCPU-hours."]}}